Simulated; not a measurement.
{"formula": "LaB6", "space_group": "Pm-3m", "property": "the elastic constants, and the bulk, shear and Young's moduli", "method": {"name": "small strains, starting from the crystal as relaxed in r²SCAN+D3", "program": "our DFT code", "run_in": "r²SCAN+D3", "as_run": ["Our DFT code strained the relaxed crystal, in r²SCAN+D3."], "in_general": "The cell is strained slightly along each independent direction, its atoms are relaxed, and the elastic constants are read from the stresses, in the ground state's own method and magnetic order. The moduli are Hill's means for a dense polycrystal at 0 K. They say how a perfect crystal gives at first, and nothing of when it yields or breaks. Our DFT code, VASP or ABINIT gives the forces and stresses, and our own scripts fit the constants to them. Outside our DFT code they also relax the atoms, and they correct VASP's stress for its cutoff."}, "notes": ["Our DFT code strained the relaxed crystal, in r²SCAN+D3."], "values": {"bulk_modulus_in_GPa": 184, "shear_modulus_in_GPa": 144, "Young's_modulus_in_GPa": 342}, "structure": {"cell": {"a": 4.138}, "sites": [["La", "1a", 0, 0, 0], ["B", "6f", 0.1999, 0.5, 0.5]], "relaxed_in": "r²SCAN+D3", "starting_structure": "a measured one from the Crystallography Open Database"}, "notes_on_the_results": {"notes": ["Elastic constants in GPa (atoms relaxed under strains of about 2%): C₁₁ = 503, C₁₂ = 24.3, C₄₄ = 101.", "A polycrystal, by Hill's mean: bulk modulus 184 GPa, shear modulus 144 GPa, Young's modulus 342 GPa, Poisson's ratio 0.19."]}, "run_times": {"this_calculation": ["Our DFT code, r²SCAN+D3 relaxation in a fixed cell for the elastic constants, 2 runs (7 atoms, 16×16×16 k-mesh, 5 steps): 16 to 19 s each on 16 vCPUs (AMD EPYC)."]}}